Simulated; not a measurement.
{"formula": "Na6PtGe2", "space_group": "R-3m", "property": "Bader charges", "method": {"name": "r²SCAN, with Bader's analysis of the density", "program": "our DFT code", "known_error": "In our tests on over 100 crystals, our DFT code's and VASP's mean charges of an element differed by 0.01 e in the median, and by about 0.3 e at most, in perchlorates, where our DFT code's match a calculation with all the electrons."}, "notes": ["A Bader charge is not an oxidation state: in a salt it's usually smaller, and in an alloy it also counts how the atoms share the space.", "Our own script averages the atoms' charges, and gives any maximum of the density on a bond between two like atoms of a non-metal or metalloid to those atoms.", "Electrons between the atoms, as in an electride, count as an atom's unless the density has a maximum there.", "The values leave out spin–orbit coupling."], "values": {"mean_charges_e": {"Na": 0.76, "Pt": -1.53, "Ge": -1.5}, "mean_basin_volumes_Å3": {"Na": 11.6, "Pt": 41.5, "Ge": 52.7}}, "structure": {"cell": {"a": 5.132, "c": 28.503}, "sites": [["Na", "6c", 0, 0, 0.1909], ["Na", "6c", 0, 0, 0.3044], ["Na", "6c", 0, 0, 0.415], ["Pt", "3a", 0, 0, 0], ["Ge", "6c", 0, 0, 0.0836]], "relaxed_in": "r²SCAN", "starting_structure": "a calculated one from the Alexandria database"}, "ground_state": {"method": "r²SCAN", "program": "our DFT code", "energy_above_hull_meV_per_atom": 14, "magnetic_order": "none"}, "run_times": {"this_property": ["Our DFT code, r²SCAN single point with Bader charges (9 atoms, 400 k-points): 25 s on 4 vCPUs (Intel Xeon)."]}}